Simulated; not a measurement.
{"formula": "FeCo5Ir6", "space_group": "P2/m", "property": "relaxed structure and formation energy", "method": {"name": "r²SCAN", "program": "dft", "known_error": "On magnetic metals in our tests, it missed measured formation enthalpies by 0.08 eV per atom and volumes by 2% on average. Its competing phases and elements may have used any of our builds. Put on one zero, their energies agreed within 0.13 meV per atom in nine of ten, but about one magnetic run in fifty ended in another state."}, "notes": ["A learned potential took the relaxation's first steps, and DFT finished it. No distortion of lower symmetry was looked for, except any that an order of spins or orbitals brings, so the crystal may be unstable against one.", "The values with spin–orbit coupling rest on a further run, with no atom moved and the spins started along c. All the others leave it out.", "The hull is built from a list of measured and predicted phases of these elements, in the same method. Most of those were relaxed by a learned potential and then loosely by DFT, which in a few left the potential's cell as it was.", "In our tests the cohesive energies of 22 transition metals missed by 0.4 eV per atom on average, and a compound carries its elements' errors in proportion.", "The states at the Fermi level are averaged over about 0.1 eV.", "A label such as Co1 counts that element's sites, in the structure's order.", "The formation energy is relative to ferromagnetic bcc Fe, ferromagnetic fcc Co (lower in r²SCAN than its usual form) and fcc Ir.", "Our list of phases has no other structure of this formula, so none was compared.", "r²SCAN puts the magnetic metals Cr, Fe and Co too low in energy beside many of their compounds, so one that has been made can seem unstable, most of all where that element is among its competing phases. In our tests, the formation energies of CoSb, Co₂P, Zr₂Co, HfCo₂, FeGe, FeSi and Cr₃Si lay about 0.1 to 0.2 eV per atom above measured ones, but those of Pt's alloys with Cr or Fe (CrPt₃, FePt, FePt₃ and Fe₃Pt) lay about as far below.", "r²SCAN can give a metal moments that are too large, or that the real one lacks, and can choose the wrong order."], "values": {"formation_energy_eV_per_atom": 0.028, "energy_above_hull_meV_per_atom": 74, "cohesive_energy_eV_per_atom": 5.89, "band_gap_eV": 0.0, "states_at_fermi_level_per_eV_per_atom": 0.78, "unenhanced_sommerfeld_coefficient_mJ_per_K2_per_mol_of_atoms": 1.84, "density_g_per_cm3": 16.3, "volume_Å3_per_atom": 12.76, "magnetic_order": "antiferromagnetic", "kind_of_order_is_decided_in_this_method": true, "net_moment_μB_per_formula_unit": 0.0, "formation_energy_with_spin_orbit_eV_per_atom": 0.022, "band_gap_with_spin_orbit_eV": 0.0, "states_at_fermi_level_with_spin_orbit_per_eV_per_atom": 0.85, "dimensions_of_bonding": 3, "is_polar": false, "nearest_neighbours_Å": {"Co–Ir": 2.57, "Fe–Ir": 2.59}, "neighbours": {"Fe": "8 Ir (4 at 2.59 and 4 at 2.60 Å) and 4 Co (2 at 2.70 and 2 at 2.74 Å) [cuboctahedron]", "Co1": "8 Ir at 2.59 Å, 2 Co at 2.68 Å and 2 Fe at 2.70 Å [cuboctahedron]", "Co2": "8 Ir (4 at 2.57, 2 at 2.61 and 2 at 2.62 Å), 3 Co (1 at 2.61 and 2 at 2.70 Å) and 1 Fe at 2.74 Å [cuboctahedron]", "Co3": "8 Ir (2 at 2.58, 4 at 2.59 and 2 at 2.60 Å) and 4 Co (1 at 2.68, 2 at 2.70 and 1 at 2.73 Å) [cuboctahedron]", "Ir1": "6 Co (2 at 2.58, 2 at 2.59 and 2 at 2.61 Å), 2 Fe at 2.59 Å and 4 Ir (1 at 2.69 and 3 at 2.70 Å) [cuboctahedron]", "Ir2": "7 Co at 2.57 to 2.62 Å, 1 Fe at 2.60 Å and 4 Ir (2 at 2.69 and 2 at 2.70 Å) [cuboctahedron]"}, "lowest_mixture_of_other_formulas": [{"formula": "FeIr7", "space_group": "Fm-3m", "share_of_atoms": 0.571, "formation_energy_eV_per_atom": -0.071, "structure_is_from": "Alexandria"}, {"formula": "Co", "share_of_atoms": 0.401}, {"formula": "Fe3Co4", "space_group": "I4/mmm", "share_of_atoms": 0.028, "formation_energy_eV_per_atom": -0.189, "structure_is_from": "Alexandria"}], "energy_above_that_mixture_meV_per_atom": 74}, "structure": {"cell": {"a": 4.425, "b": 5.394, "c": 6.437, "beta": 94.55}, "sites": [["Fe", "1a", 0, 0, 0], ["Co", "1b", 0, 0.5, 0], ["Co", "2m", 0.3399, 0, 0.6621], ["Co", "2n", 0.3338, 0.5, 0.6696], ["Ir", "2j", 0.5, 0.2503, 0], ["Ir", "4o", 0.166, 0.2507, 0.3339]], "relaxed_in": "r²SCAN", "before_relaxation": {"source": "a calculated one from the Alexandria database", "space_group": "P2/m", "cell": {"a": 4.469, "b": 5.323, "c": 6.414, "beta": 92.56}, "sites": [["Fe", "1a", 0, 0, 0], ["Co", "1b", 0, 0.5, 0], ["Co", "2m", 0.3364, 0, 0.6658], ["Co", "2n", 0.3354, 0.5, 0.6677], ["Ir", "2j", 0.5, 0.2507, 0], ["Ir", "4o", 0.1652, 0.2503, 0.3333]]}}, "run_times": {"relaxation_and_ground_state": ["The learned potential PET-OMat, first guess at the structure, which DFT may not use (12 atoms): 7 s on 4 vCPUs (Intel Xeon).", "r²SCAN single point, 2 runs (12 atoms): 44 s (60 k-points, spin-polarised) and 44 s (224 k-points, light settings) on 4 vCPUs (Intel Xeon).", "r²SCAN single point, 51 runs (spin-polarised): from 8 s (12 atoms, 240 k-points, light settings) to 1.8 min (24 atoms, 112 k-points, light settings) on 16 vCPUs, summing to 29 min.", "r²SCAN relaxation, 6 runs (spin-polarised): from 30 s (12 atoms, 576 k-points, 4 steps) to 2.7 min (24 atoms, 120 k-points, 6 steps) on 16 vCPUs, summing to 8.5 min.", "r²SCAN single point with band energies (24 atoms, 288 k-points, bands at 224 k-points, spin-polarised): 4.6 min on 16 vCPUs (Intel Xeon).", "r²SCAN single point with density of states (24 atoms, 72 k-points, 576-point k-mesh for the density of states, spin-polarised): 45 s on 16 vCPUs (AMD EPYC).", "r²SCAN+SOC single point with density of states (24 atoms, 72 k-points, 576-point k-mesh for the density of states): 8.5 min on 16 vCPUs (Intel Xeon).", "Together these used 14 vCPU-hours."]}}